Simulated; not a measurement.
{"material": "amorphous Ga₁O₁.₂₉N₀.₁₄ on monolayer MoTe₂", "family": "amorphous insulators on monolayer channels", "design": {"channel": "MoTe2", "host": "Ga", "guest": null, "share": 0.5, "nitrogen": 0.1}, "what": "one periodic stack of amorphous Ga₁O₁.₂₉N₀.₁₄ and monolayer MoTe₂, with two interfaces", "formula": "Ga70Mo12H8N10O94Te24", "method": "A stack is periodic, with one perfect trigonal prismatic sheet of 12 formula units between the two faces of a film of the insulator. The film was melted and quenched alone by the learned potential PET-MAD, with every mass set to 25 u, and four hydrogens on each face, which extra anions balance (two H₂O in an oxide). Restraints kept it within 21 Å, the anions apart, and each hydrogen on an anion near its face. That potential, with D3's dispersion, laid the sheet on the film and set the stack's height. Then r²SCAN+rVV10 relaxed its atoms for up to about eight steps at Γ, and r²SCAN at one other k-point lined up the sheet and the film's middle by the potentials at their atoms. The insulator's edges are medians over 6 cells of the glass alone, which PET-MAD quenched and r²SCAN relaxed. They are from PBE0 with 1/ε∞ of exact exchange, in one snapshot of PET-MAD's zero-point and 300 K vibrations. The sheet is cut from the 2H crystal, as r²SCAN+rVV10 relaxes that. Its edges are the free sheet's in HSE06, each moved as spin–orbit coupling moves r²SCAN's. The code is our DFT code, but for the crystal, the spin–orbit shifts and the glass's ε∞, which are VASP's.", "check_against_measurements": {"summary": "This method failed its check, against 20 barriers for holes by photoemission on MoS₂ and WS₂ of one or more layers. A change of insulator was 1.31 eV off (root mean square), where 0.5 was allowed and predicting no change gives 1.28. The values were 1.0 eV off, and the worst, one each of TiO₂ and ZnO, 2.5 eV. Three changes of channel on silica were 0.95 eV off, against 0.57. Six conduction edges by internal photoemission were from 0.4 eV too low to 1.4 eV too high. These figures are from before hydrogen was tethered to the anions in the melt. The channel's gap, which the barrier for electrons subtracts, is unchecked, as are the density, the permittivity and the bonds.", "properties": {}}, "caveats": ["The barriers rest on the dipoles of the film's faces, which the potential and the assumed amount of hydrogen set, and the standard errors leave that out. The potential feels no long-range field, and nothing keeps a film unpolarised. So a stack's barriers are for the film's middle, between faces whose own can differ by 2 eV. An insulator that is grown on a sheet may meet it quite differently, and its screening of the sheet's gap isn't included.", "A stack has a gap if r²SCAN gives it over 0.3 eV at its one k-point. The others are averaged in, and the mean is unsound if they are the majority.", "By our own rule, a cell is partly crystallised if its cations' strongest Bragg peak is over half a perfect crystal's. Glassy ones have 0.15 to 0.4 of it, and some lie between.", "The hybrid's gaps of these glasses can miss those of real films by about 2 eV either way. Silica's is 9.9 eV against a measured 8.9 (Afanas'ev and Stesmans, 2000).", "The quick quench leaves defects in some films, such as molecules of water, or silicon with under four anions."], "this_stack": {"electron_barrier_ev": -0.591, "hole_barrier_ev": 3.51, "r2scan_gap_at_one_k_point_ev": 0.968}, "mean_of_all_stacks": {"electron_barrier_ev": -0.488, "hole_barrier_ev": 3.404, "percent_with_a_gap": 93.75}, "partly_crystallised": false, "strongest_bragg_peak_of_the_cations": 0.191, "closest_pair_across_without_hydrogen": {"atoms": "Te–Ga", "angstrom": 3.02}, "hydrogens_on_no_anion": 0, "oxygens_with_two_or_more_hydrogens": 0, "quench_ps": 15.3, "structure_from_learned_potential": {"lattice_angstrom": [[12.271, 0.0, 0.0], [-6.135, 10.627, 0.0], [0.0, 0.0, 26.079]], "sites_fractional": [["Mo", 0.1624, 0.6738, 0.0557], ["Te", 0.8249, 0.3379, 0.9876], ["Te", 0.8285, 0.338, 0.1264], ["Mo", 0.3286, 0.0053, 0.0596], ["Te", 0.9938, 0.6721, 0.9881], ["Te", 0.9974, 0.6729, 0.1254], ["Mo", 0.1621, 0.1716, 0.0596], ["Te", 0.8279, 0.8383, 0.9895], ["Te", 0.831, 0.8408, 0.1282], ["Mo", 0.3289, 0.506, 0.0581], ["Te", 0.996, 0.1698, 0.989], ["Te", 0.9941, 0.1739, 0.1267], ["Mo", 0.4953, 0.8399, 0.0576], ["Te", 0.1626, 0.505, 0.9876], ["Te", 0.1575, 0.5047, 0.1233], ["Mo", 0.4958, 0.339, 0.061], ["Te", 0.1638, 0.0067, 0.9901], ["Te", 0.1613, 0.0044, 0.1285], ["Mo", 0.6626, 0.6752, 0.0602], ["Te", 0.3295, 0.3369, 0.9915], ["Te", 0.328, 0.3407, 0.1287], ["Mo", 0.8282, 0.005, 0.0584], ["Te", 0.4966, 0.6725, 0.9895], ["Te", 0.4931, 0.6738, 0.1273], ["Mo", 0.6619, 0.1717, 0.0585], ["Te", 0.3305, 0.8424, 0.9884], ["Te", 0.3275, 0.8362, 0.127], ["Mo", 0.8293, 0.5055, 0.0582], ["Te", 0.494, 0.172, 0.9915], ["Te", 0.4961, 0.1711, 0.1289], ["Mo", 0.9959, 0.8396, 0.0581], ["Te", 0.6612, 0.5086, 0.9929], ["Te", 0.6647, 0.5077, 0.129], ["Mo", 0.9921, 0.3374, 0.0557], ["Te", 0.663, 0.0063, 0.9887], ["Te", 0.6609, 0.0042, 0.1275], ["Ga", 0.0276, 0.9133, 0.5105], ["O", 0.0401, 0.9386, 0.8639], ["O", 0.9172, 0.5035, 0.8303], ["O", 0.8106, 0.2093, 0.3855], ["O", 0.4414, 0.7907, 0.5412], ["Ga", 0.4513, 0.2869, 0.6556], ["O", 0.3781, 0.4885, 0.3374], ["O", 0.7253, 0.6016, 0.5315], ["Ga", 0.2781, 0.6889, 0.2702], ["Ga", 0.858, 0.3451, 0.8063], ["O", 0.8741, 0.5245, 0.4619], ["O", 0.0043, 0.0519, 0.5184], ["O", 0.7955, 0.8377, 0.8099], ["N", 0.6026, 0.0592, 0.7246], ["O", 0.3638, 0.7106, 0.7279], ["Ga", 0.4243, 0.666, 0.4972], ["Ga", 0.8188, 0.4138, 0.2902], ["Ga", 0.5285, 0.2272, 0.2945], ["O", 0.0181, 0.4061, 0.6105], ["O", 0.1338, 0.9833, 0.4484], ["O", 0.7668, 0.95, 0.6443], ["O", 0.0003, 0.3201, 0.7947], ["O", 0.5929, 0.3623, 0.8966], ["O", 0.3175, 0.873, 0.6867], ["Ga", 0.3444, 0.8283, 0.4168], ["Ga", 0.7266, 0.1748, 0.4858], ["Ga", 0.1265, 0.4519, 0.4682], ["Ga", 0.9311, 0.6512, 0.2628], ["O", 0.505, 0.7427, 0.3658], ["Ga", 0.5951, 0.1873, 0.5856], ["Ga", 0.2861, 0.0403, 0.4803], ["O", 0.3893, 0.8885, 0.3494], ["Ga", 0.4939, 0.6947, 0.6928], ["O", 0.8117, 0.6468, 0.8826], ["O", 0.1139, 0.5689, 0.5084], ["O", 0.1073, 0.2869, 0.7018], ["O", 0.3248, 0.2742, 0.6963], ["N", 0.4143, 0.8925, 0.8009], ["Ga", 0.6023, 0.8334, 0.4213], ["Ga", 0.1227, 0.0445, 0.384], ["Ga", 0.886, 0.6809, 0.5722], ["O", 0.2135, 0.0265, 0.6623], ["O", 0.6617, 0.0075, 0.3156], ["O", 0.4745, 0.563, 0.2355], ["Ga", 0.859, 0.0909, 0.4031], ["O", 0.1731, 0.6089, 0.8096], ["O", 0.0171, 0.4527, 0.4148], ["Ga", 0.1036, 0.0085, 0.8027], ["N", 0.7066, 0.8613, 0.5417], ["Ga", 0.8427, 0.3868, 0.4136], ["Ga", 0.6164, 0.7608, 0.8133], ["O", 0.4354, 0.1776, 0.4748], ["Ga", 0.635, 0.4883, 0.5833], ["O", 0.5252, 0.3737, 0.3028], ["O", 0.2097, 0.9662, 0.3482], ["O", 0.7678, 0.5967, 0.7338], ["O", 0.7642, 0.9162, 0.3955], ["Ga", 0.8679, 0.2691, 0.5931], ["O", 0.4471, 0.1646, 0.6151], ["O", 0.8438, 0.3097, 0.5267], ["Ga", 0.342, 0.722, 0.8015], ["Ga", 0.0546, 0.4667, 0.2498], ["Ga", 0.6986, 0.6543, 0.6807], ["Ga", 0.7273, 0.0538, 0.6793], ["O", 0.9139, 0.545, 0.5724], ["O", 0.2612, 0.2188, 0.3914], ["O", 0.6219, 0.8028, 0.7419], ["O", 0.3752, 0.5245, 0.5318], ["O", 0.5927, 0.3251, 0.6931], ["Ga", 0.0798, 0.8061, 0.3644], ["O", 0.2383, 0.8101, 0.2602], ["Ga", 0.073, 0.1908, 0.5627], ["O", 0.3224, 0.5095, 0.6584], ["O", 0.5863, 0.5932, 0.832], ["O", 0.1768, 0.8114, 0.863], ["O", 0.0253, 0.758, 0.5195], ["O", 0.4023, 0.0936, 0.2641], ["O", 0.9394, 0.511, 0.2298], ["Ga", 0.8068, 0.906, 0.7432], ["Ga", 0.5847, 0.2358, 0.8456], ["O", 0.2395, 0.6282, 0.3407], ["Ga", 0.7036, 0.433, 0.7437], ["O", 0.229, 0.9806, 0.7767], ["Ga", 0.1507, 0.1469, 0.6872], ["N", 0.7168, 0.2043, 0.8331], ["O", 0.4748, 0.4125, 0.6087], ["Ga", 0.1618, 0.2701, 0.4283], ["N", 0.2086, 0.6624, 0.6185], ["Ga", 0.9136, 0.9288, 0.6367], ["Ga", 0.3163, 0.952, 0.3012], ["Ga", 0.8012, 0.435, 0.5207], ["O", 0.7583, 0.5897, 0.6295], ["Ga", 0.3942, 0.3481, 0.3509], ["O", 0.287, 0.4489, 0.7769], ["O", 0.439, 0.6732, 0.836], ["O", 0.0246, 0.1329, 0.395], ["O", 0.9729, 0.4173, 0.3121], ["O", 0.0467, 0.0887, 0.6305], ["Ga", 0.3297, 0.9643, 0.8286], ["Ga", 0.073, 0.5597, 0.3579], ["O", 0.5421, 0.1685, 0.3622], ["Ga", 0.8933, 0.7909, 0.8468], ["O", 0.5328, 0.3939, 0.3983], ["O", 0.0159, 0.6619, 0.3257], ["O", 0.502, 0.8307, 0.6445], ["Ga", 0.0525, 0.6588, 0.8263], ["O", 0.5207, 0.5576, 0.7203], ["O", 0.0055, 0.802, 0.233], ["Ga", 0.9312, 0.7301, 0.7282], ["Ga", 0.7131, 0.7363, 0.5044], ["O", 0.527, 0.922, 0.4445], ["Ga", 0.6794, 0.152, 0.339], ["Ga", 0.4605, 0.938, 0.5111], ["O", 0.4196, 0.1188, 0.8562], ["N", 0.2208, 0.5256, 0.2418], ["Ga", 0.1384, 0.4121, 0.6546], ["Ga", 0.6694, 0.2257, 0.6977], ["O", 0.6259, 0.3878, 0.8049], ["O", 0.3687, 0.3827, 0.8735], ["O", 0.4549, 0.7703, 0.261], ["O", 0.934, 0.8457, 0.5822], ["Ga", 0.6742, 0.515, 0.8547], ["Ga", 0.693, 0.0693, 0.7907], ["O", 0.6914, 0.2506, 0.2793], ["O", 0.2058, 0.0252, 0.5436], ["O", 0.5989, 0.0892, 0.5322], ["N", 0.8609, 0.8223, 0.6964], ["O", 0.131, 0.7245, 0.4125], ["Ga", 0.1398, 0.4642, 0.7717], ["O", 0.983, 0.752, 0.7959], ["O", 0.5923, 0.6827, 0.6373], ["O", 0.2335, 0.4425, 0.4191], ["Ga", 0.1977, 0.6813, 0.6881], ["O", 0.3313, 0.6748, 0.4411], ["O", 0.7728, 0.4228, 0.3598], ["Ga", 0.6712, 0.4992, 0.3478], ["Ga", 0.412, 0.5106, 0.8294], ["Ga", 0.2887, 0.0201, 0.6], ["N", 0.8218, 0.0704, 0.744], ["N", 0.7204, 0.1894, 0.6339], ["Ga", 0.4506, 0.909, 0.7294], ["Ga", 0.8388, 0.0156, 0.5268], ["O", 0.8625, 0.8165, 0.4678], ["O", 0.1914, 0.3236, 0.5996], ["O", 0.2723, 0.2935, 0.2818], ["Ga", 0.8274, 0.8014, 0.3975], ["Ga", 0.3523, 0.4573, 0.593], ["Ga", 0.323, 0.4629, 0.268], ["Ga", 0.2057, 0.9173, 0.7109], ["Ga", 0.5186, 0.8646, 0.3213], ["O", 0.9808, 0.881, 0.3653], ["O", 0.0805, 0.746, 0.7042], ["O", 0.319, 0.9069, 0.4728], ["Ga", 0.9929, 0.1872, 0.754], ["O", 0.694, 0.2884, 0.4527], ["O", 0.1159, 0.5118, 0.7084], ["Ga", 0.3561, 0.4329, 0.715], ["O", 0.6548, 0.3546, 0.5605], ["Ga", 0.3617, 0.7965, 0.6028], ["N", 0.0691, 0.086, 0.7527], ["Ga", 0.3463, 0.5897, 0.3802], ["Ga", 0.6307, 0.8321, 0.6035], ["O", 0.7685, 0.537, 0.2792], ["O", 0.7986, 0.3538, 0.7371], ["Ga", 0.5373, 0.2543, 0.4216], ["Ga", 0.0737, 0.5633, 0.5785], ["O", 0.8051, 0.088, 0.4705], ["Ga", 0.0405, 0.6551, 0.4732], ["O", 0.1023, 0.2959, 0.4916], ["O", 0.6369, 0.9235, 0.835], ["O", 0.5716, 0.6967, 0.4625], ["O", 0.7199, 0.6549, 0.3698], ["O", 0.3771, 0.9439, 0.578], ["O", 0.9049, 0.1498, 0.5736], ["H", 0.4824, 0.708, 0.2535], ["H", 0.537, 0.5461, 0.2499], ["H", 0.2916, 0.2486, 0.2563], ["H", 0.0941, 0.8257, 0.2347], ["H", 0.5048, 0.3409, 0.8977], ["H", 0.2845, 0.3137, 0.8688], ["H", 0.1285, 0.8524, 0.8733], ["H", 0.5502, 0.9082, 0.8383]]}, "structure_after_r2scan": {"lattice_angstrom": [[12.271, 0.0, 0.0], [-6.135, 10.627, 0.0], [0.0, 0.0, 26.079]], "sites_fractional": [["Mo", 0.1056, 0.6937, 0.0612], ["Te", 0.7706, 0.3552, 0.9897], ["Te", 0.768, 0.3552, 0.1287], ["Mo", 0.271, 0.0236, 0.062], ["Te", 0.9417, 0.6939, 0.9919], ["Te", 0.9351, 0.6888, 0.1287], ["Mo", 0.1046, 0.1925, 0.0614], ["Te", 0.7716, 0.8573, 0.9911], ["Te", 0.7699, 0.8571, 0.1307], ["Mo", 0.273, 0.5225, 0.0605], ["Te", 0.9373, 0.1883, 0.9912], ["Te", 0.936, 0.1907, 0.1299], ["Mo", 0.436, 0.8564, 0.0606], ["Te", 0.1041, 0.5243, 0.9923], ["Te", 0.101, 0.5195, 0.1261], ["Mo", 0.4366, 0.3566, 0.0603], ["Te", 0.1048, 0.025, 0.993], ["Te", 0.1034, 0.0242, 0.1305], ["Mo", 0.605, 0.6931, 0.0607], ["Te", 0.2702, 0.3561, 0.9911], ["Te", 0.2728, 0.3576, 0.1302], ["Mo", 0.771, 0.0226, 0.0606], ["Te", 0.4375, 0.6907, 0.9913], ["Te", 0.4372, 0.6907, 0.1293], ["Mo", 0.6036, 0.1908, 0.0596], ["Te", 0.2714, 0.8591, 0.9921], ["Te", 0.2719, 0.8577, 0.131], ["Mo", 0.7728, 0.5225, 0.0589], ["Te", 0.4343, 0.1882, 0.992], ["Te", 0.4389, 0.1919, 0.13], ["Mo", 0.9361, 0.8574, 0.0612], ["Te", 0.6046, 0.5263, 0.9921], ["Te", 0.6069, 0.5242, 0.1282], ["Mo", 0.9325, 0.3527, 0.0594], ["Te", 0.6036, 0.0224, 0.9913], ["Te", 0.6034, 0.0238, 0.1292], ["Ga", 0.0419, 0.914, 0.5112], ["O", 0.0612, 0.9441, 0.8636], ["O", 0.9309, 0.5065, 0.8226], ["O", 0.8062, 0.1954, 0.3987], ["O", 0.4506, 0.7891, 0.5385], ["Ga", 0.4621, 0.2851, 0.6564], ["O", 0.3878, 0.4846, 0.3359], ["O", 0.7362, 0.5917, 0.5281], ["Ga", 0.2866, 0.6834, 0.2691], ["Ga", 0.8637, 0.3437, 0.8029], ["O", 0.8928, 0.532, 0.4614], ["O", 0.01, 0.0462, 0.5207], ["O", 0.8187, 0.8488, 0.8106], ["N", 0.6154, 0.0549, 0.7224], ["O", 0.3787, 0.7039, 0.7271], ["Ga", 0.4375, 0.6629, 0.4971], ["Ga", 0.8254, 0.4056, 0.287], ["Ga", 0.5371, 0.2191, 0.2962], ["O", 0.0217, 0.4019, 0.6109], ["O", 0.147, 0.9894, 0.45], ["O", 0.7799, 0.9421, 0.6464], ["O", 0.0004, 0.3143, 0.7912], ["O", 0.6085, 0.3654, 0.8974], ["O", 0.3301, 0.8647, 0.6848], ["Ga", 0.3477, 0.8212, 0.4169], ["Ga", 0.7428, 0.1747, 0.4777], ["Ga", 0.13, 0.4437, 0.4647], ["Ga", 0.9366, 0.6465, 0.2643], ["O", 0.5143, 0.7361, 0.3643], ["Ga", 0.6013, 0.1792, 0.5829], ["Ga", 0.2993, 0.042, 0.4808], ["O", 0.3974, 0.8828, 0.3496], ["Ga", 0.4979, 0.6593, 0.7052], ["O", 0.8439, 0.6509, 0.8818], ["O", 0.1261, 0.5631, 0.5063], ["O", 0.1271, 0.2889, 0.7005], ["O", 0.3282, 0.2599, 0.6943], ["N", 0.4271, 0.8868, 0.797], ["Ga", 0.6125, 0.8287, 0.4189], ["Ga", 0.1323, 0.0356, 0.3835], ["Ga", 0.9006, 0.6777, 0.5673], ["O", 0.2179, 0.0109, 0.6611], ["O", 0.6731, 0.0043, 0.3249], ["O", 0.4829, 0.5701, 0.2355], ["Ga", 0.8667, 0.078, 0.4075], ["O", 0.1852, 0.6141, 0.8089], ["O", 0.0225, 0.4453, 0.4111], ["Ga", 0.1204, 0.0082, 0.8015], ["N", 0.7193, 0.8432, 0.5496], ["Ga", 0.8527, 0.4, 0.4144], ["Ga", 0.6378, 0.7634, 0.8168], ["O", 0.4436, 0.1858, 0.4772], ["Ga", 0.6453, 0.483, 0.5812], ["O", 0.5329, 0.3651, 0.3016], ["O", 0.2175, 0.9586, 0.3477], ["O", 0.7812, 0.597, 0.7292], ["O", 0.7755, 0.9066, 0.3949], ["Ga", 0.8738, 0.2657, 0.5896], ["O", 0.457, 0.1626, 0.6149], ["O", 0.8596, 0.3076, 0.5218], ["Ga", 0.3567, 0.7163, 0.8013], ["Ga", 0.0603, 0.462, 0.2392], ["Ga", 0.7413, 0.6717, 0.6745], ["Ga", 0.7407, 0.0522, 0.6772], ["O", 0.9271, 0.541, 0.5685], ["O", 0.2691, 0.2122, 0.3886], ["O", 0.6384, 0.7864, 0.7435], ["O", 0.4283, 0.5429, 0.5388], ["O", 0.5999, 0.3203, 0.6946], ["Ga", 0.0907, 0.795, 0.3621], ["O", 0.2393, 0.7997, 0.2628], ["Ga", 0.0822, 0.1932, 0.5602], ["O", 0.3341, 0.5013, 0.6617], ["O", 0.6185, 0.6043, 0.8349], ["O", 0.1928, 0.8145, 0.8612], ["O", 0.0424, 0.7588, 0.518], ["O", 0.4135, 0.0857, 0.2652], ["O", 0.9425, 0.5103, 0.2294], ["Ga", 0.8212, 0.9039, 0.7423], ["Ga", 0.596, 0.2389, 0.8459], ["O", 0.2476, 0.6192, 0.3398], ["Ga", 0.7144, 0.4329, 0.743], ["O", 0.2459, 0.9811, 0.7747], ["Ga", 0.1608, 0.1289, 0.686], ["N", 0.7243, 0.2035, 0.8297], ["O", 0.4895, 0.4113, 0.6105], ["Ga", 0.1709, 0.2628, 0.4262], ["N", 0.2232, 0.6548, 0.6164], ["Ga", 0.9314, 0.9299, 0.634], ["Ga", 0.3243, 0.9444, 0.301], ["Ga", 0.8092, 0.4293, 0.5179], ["O", 0.7765, 0.5915, 0.6239], ["Ga", 0.4006, 0.3424, 0.3478], ["O", 0.2679, 0.4283, 0.7839], ["O", 0.4565, 0.6645, 0.8298], ["O", 0.0316, 0.1247, 0.3955], ["O", 0.9794, 0.4001, 0.3039], ["O", 0.0618, 0.0911, 0.6288], ["Ga", 0.3466, 0.9615, 0.8265], ["Ga", 0.0777, 0.5335, 0.3495], ["O", 0.5494, 0.1669, 0.3661], ["Ga", 0.9125, 0.7978, 0.8479], ["O", 0.5392, 0.3935, 0.3966], ["O", 0.0192, 0.6435, 0.3282], ["O", 0.5147, 0.8314, 0.6436], ["Ga", 0.0655, 0.6624, 0.8264], ["O", 0.4825, 0.5158, 0.7406], ["O", 0.0155, 0.8078, 0.2464], ["Ga", 0.9487, 0.7285, 0.7289], ["Ga", 0.7204, 0.7274, 0.5044], ["O", 0.5373, 0.9167, 0.4422], ["Ga", 0.6864, 0.1488, 0.3456], ["Ga", 0.4771, 0.9382, 0.5085], ["O", 0.4332, 0.1159, 0.8537], ["N", 0.229, 0.5229, 0.2397], ["Ga", 0.148, 0.4133, 0.6529], ["Ga", 0.6785, 0.2222, 0.6958], ["O", 0.6486, 0.395, 0.8059], ["O", 0.4069, 0.3786, 0.8584], ["O", 0.464, 0.7719, 0.2611], ["O", 0.9531, 0.8421, 0.5822], ["Ga", 0.6983, 0.5203, 0.8577], ["Ga", 0.7049, 0.0685, 0.7889], ["O", 0.6987, 0.2395, 0.283], ["O", 0.2181, 0.0231, 0.5441], ["O", 0.613, 0.0933, 0.5264], ["N", 0.8884, 0.8286, 0.6955], ["O", 0.1544, 0.7338, 0.4138], ["Ga", 0.1406, 0.4644, 0.775], ["O", 0.9998, 0.7583, 0.7954], ["O", 0.6, 0.6679, 0.6492], ["O", 0.2395, 0.4349, 0.4171], ["Ga", 0.2107, 0.6753, 0.6865], ["O", 0.3428, 0.6684, 0.441], ["O", 0.7805, 0.4147, 0.3577], ["Ga", 0.6784, 0.4931, 0.3457], ["Ga", 0.4452, 0.5084, 0.8143], ["Ga", 0.3015, 0.0159, 0.5997], ["N", 0.8349, 0.0681, 0.7419], ["N", 0.7276, 0.1833, 0.6314], ["Ga", 0.4673, 0.898, 0.7251], ["Ga", 0.8422, 0.0029, 0.5318], ["O", 0.8726, 0.8142, 0.4699], ["O", 0.2009, 0.3325, 0.595], ["O", 0.2823, 0.2919, 0.281], ["Ga", 0.8384, 0.7931, 0.3994], ["Ga", 0.3674, 0.4572, 0.5959], ["Ga", 0.331, 0.4607, 0.2661], ["Ga", 0.221, 0.9093, 0.7111], ["Ga", 0.5277, 0.8618, 0.3218], ["O", 0.9922, 0.8699, 0.3685], ["O", 0.0948, 0.7385, 0.7048], ["O", 0.3367, 0.9133, 0.4719], ["Ga", 0.0067, 0.1868, 0.7525], ["O", 0.7053, 0.3017, 0.4552], ["O", 0.127, 0.5088, 0.7085], ["Ga", 0.3163, 0.3955, 0.7204], ["O", 0.6689, 0.3506, 0.5618], ["Ga", 0.377, 0.7946, 0.6015], ["N", 0.0812, 0.0835, 0.7517], ["Ga", 0.3563, 0.5845, 0.3793], ["Ga", 0.6374, 0.8161, 0.6101], ["O", 0.7732, 0.5306, 0.2796], ["O", 0.8087, 0.3532, 0.7333], ["Ga", 0.5453, 0.259, 0.4237], ["Ga", 0.0851, 0.5579, 0.5767], ["O", 0.8069, 0.0677, 0.4743], ["Ga", 0.0609, 0.658, 0.472], ["O", 0.1118, 0.2909, 0.4899], ["O", 0.6484, 0.9234, 0.8331], ["O", 0.5851, 0.6969, 0.4619], ["O", 0.7321, 0.6461, 0.3722], ["O", 0.3938, 0.9445, 0.5775], ["O", 0.9133, 0.1456, 0.575], ["H", 0.4921, 0.7102, 0.252], ["H", 0.5491, 0.5558, 0.2477], ["H", 0.2944, 0.2422, 0.2553], ["H", 0.1014, 0.8257, 0.2402], ["H", 0.5222, 0.352, 0.8941], ["H", 0.318, 0.3209, 0.8614], ["H", 0.1482, 0.8574, 0.8742], ["H", 0.56, 0.9055, 0.8343]]}, "definitions": "The barrier for holes is the channel's valence edge less the insulator's, and that for electrons is the insulator's conduction edge less the channel's. By our own rule, the glass's valence edge passes over one filled level for every 20 anions, which in oxides usually puts it 0.2 to 0.7 eV under the highest, and with nitrogen can put it further. Its conduction edge passes over up to as many empty levels that are spread over fewer than ten atoms.", "run_times": ["r²SCAN and HSE06 on the channel in our DFT code, 2 runs (3 to 12 atoms): 17 to 235 s each on 16 vCPUs (AMD EPYC, Intel Xeon).", "melt, quench and vibrations of the glass with PET-MAD, 6 runs (124 atoms): 2,705 to 3,780 s each on 4 vCPUs (AMD EPYC).", "r²SCAN relaxation of the glass in our DFT code, 6 runs (124 atoms): 162 to 2,187 s each on 16 vCPUs (AMD EPYC, Intel Xeon).", "levels of the glass in our DFT code, once with HSE06 and twice with dielectric-dependent PBE0, 6 runs (124 atoms): 413 to 1,172 s each on 16 vCPUs (AMD EPYC, Intel Xeon).", "melt and quench of the film with PET-MAD, 16 runs (182 atoms): 3,112 to 6,368 s each on 4 vCPUs (AMD EPYC).", "relaxation of the sheet on the film with PET-MAD and D3, 16 runs (218 atoms): 325 to 1,156 s each on 4 vCPUs (AMD EPYC, Intel Xeon).", "r²SCAN+rVV10 relaxation of the stack in our DFT code, 16 runs (218 atoms): 138 to 274 s each on 16 vCPUs (AMD EPYC, Intel Xeon)."]}